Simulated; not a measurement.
{"fragment": "AlH3(N(CH3)3)", "formula": "AlC3H12N", "face": "NiAl(100)", "about": "Part of a network of reactions for the thermal atomic layer deposition of NiAl on itself. The slab was cut from the crystal at rev-vdW-DF2's lattice (a = 2.881 Å), and is 8.6 Å thick, with its lowest 57% of atoms held and Al outermost. In rev-vdW-DF2 its surface energy is 26% above that of the lowest face that was tried, (110), at chemical potentials midway between those of the film's equilibria with its two neighbouring solids. In rev-vdW-DF2's tests of this slab with Cl, CO and an adatom, a finer k-mesh than the energies' moved an energy of adsorption by up to 0.02 eV (1.4%), a wider cell (where the site was the same) by 0.007 eV (0.4%), and more held layers by 0.03 eV (1.9%), where the percentages are of those energies' mean size.", "method": "Plane-wave PAW DFT. rev-vdW-DF2 made the structures and vibrations, from starts that learned potentials proposed, and r²SCAN+rVV10, optB88-vdW and RPBE are single points on those structures. optB88-vdW is close kin to rev-vdW-DF2, so their agreement shows little, and RPBE has no dispersion, so it binds large fragments too weakly. A star marks what is adsorbed. Each fragment is alone in its cell on a clean face, where a film that grows is crowded and rough. Energies are electronic, with no zero-point energy unless they say so. The slab is Al48Ni36, with its lowest 48 atoms held, in a cell of 1.00 nm² by 27.5 Å, with a dipole correction. Its k-mesh is 2×2 shifted for structures and 3×3 shifted for energies, which are extrapolated from a Gaussian smearing of 0.2 eV. Each energy had a search for lower electronic states. rev-vdW-DF2's also tested for a magnet, and the other methods have spin only where it found one. Free molecules and solids were relaxed in rev-vdW-DF2 too, in cells and meshes of their own, and each method has one cutoff for them and the slab. Atoms count as bonded within 1.22 times the sum of their covalent radii plus 0.1 Å, and hollows of different stacking aren't told apart. Wavenumbers are with the slab held still, so by the reduced mass the stretch of a bond to one of its atoms is too low, by up to about half where that atom is much the lighter.", "search": "The learned potential PET-MAD relaxed 112 starts, which were made by bringing the free molecule down onto the face, and as that could put its centre on the slab, 72 more that were docked. It then tried 96 changes to the lowest. Another learned potential relaxed 144 more starts. DFT relaxed 1 of the proposed structures.", "known_errors": ["Against 9 binding energies of H, O and small molecules on Ru, Rh and Ir, derived from measurements, the mean absolute error was 0.33 eV (29% of the mean size) in rev-vdW-DF2, 0.49 (43%) in r²SCAN+rVV10, 0.33 (29%) in optB88-vdW and 0.29 (25%) in RPBE. In rev-vdW-DF2, all of them were too strong. RPBE's error is mostly that of NH₃ and two alkanes, which it binds too weakly or not at all. In rev-vdW-DF2, 7 differences between them of over 0.2 eV (0.61 on average) were 25% off, and 100% had the right sign. So rev-vdW-DF2 missed our pass mark (0.2 eV and 25%, with differences under 50% off and 85% right in sign). Trends between faces are barely tested. No measured case had a halogen, a precursor or a large ligand, or was on Mo or a compound.", "In all 26 whole reactions that were checked against tabulated enthalpies (of metal halides, carbonyls and RuO₄), all four methods put the way from the gaseous precursor to the film too far uphill, by a mean 1.6 to 1.9 eV a molecule (47% to 57% of the mean size). Their spread doesn't show this error, and how it's shared among the steps is unknown.", "A random 75 early fragments were searched again, about three times as hard and from another seed. In rev-vdW-DF2 that found a state over 0.1 eV lower (3% of a mean formation energy) in 6 of them, by at most 0.8 eV. The larger ones among them had had about 50 to 65 starts on PET-MAD, where later ones have 112."], "adsorption_energy_eV": {"reaction": "AlH3(N(CH3)3)(g) → AlH3(N(CH3)3)*", "rev-vdW-DF2": -2.79, "r²SCAN+rVV10": -3.17, "optB88-vdW": -2.75, "RPBE": -1.94, "range": "1.23 eV, 46% of their mean size (0.42 eV without RPBE)", "signs": "agree"}, "formation_energy_eV": {"reaction": "Al(solid) + 3 CH4(g) + NH3(g) → AlH3(N(CH3)3)* + 1.5 H2(g)", "rev-vdW-DF2": -0.18, "r²SCAN+rVV10": -0.24, "optB88-vdW": -0.37, "RPBE": 1.43, "range": "1.80 eV, 324% of their mean size (0.19 eV without RPBE)", "signs": "differ, but only by RPBE's"}, "desorption": {"about": "Whole, by detailed balance with an ideal gas, assuming that every collision sticks with no barrier, on 15 sites a nm². It may react sooner. The adsorbate's atoms vibrate harmonically on a rigid slab, with imaginary modes and those under 50 cm⁻¹ raised to that, which understates the entropy of what is loosely bound.", "°C": [200, 300, 400], "rev-vdW-DF2_zero_point_change_on_adsorbing_eV": 0.07, "free_energy_of_adsorption_at_10_Pa_eV": {"rev-vdW-DF2": [-1.4, -1.12, -0.85], "r²SCAN+rVV10": [-1.78, -1.5, -1.23], "optB88-vdW": [-1.36, -1.09, -0.81], "RPBE": [-0.55, -0.27, 0.0]}, "log10_rate_constant_per_s": {"rev-vdW-DF2": [-11.0, -6.0, -2.5], "r²SCAN+rVV10": [-15.0, -9.3, -5.3], "optB88-vdW": [-10.6, -5.7, -2.2], "RPBE": [-1.9, 1.5, 3.9], "range": [13.1, 10.8, 9.2], "range_without_RPBE": [4.4, 3.6, 3.1]}}, "in_rev-vdW-DF2": {"bonded": "Al to 4 Al and 1 Ni; H to 1 Al (×3)", "bonds_to_the_slab_Å": {"Al1–Al(s)": [2.54, 2.71, 2.72, 2.78], "Al1–Ni(s)": [2.92], "H15–Al(s)": [1.7], "H16–Al(s)": [1.73], "H17–Al(s)": [1.71]}, "own_bonds_Å": {"Al1–N6": 2.08, "C2–N6": 1.49, "N6–C7": 1.49, "N6–C11": 1.48, "Al1–H15": 1.84, "Al1–H16": 1.8, "Al1–H17": 1.83}, "bader_charge_e": "not given, as its basins were doubtful", "work_function_eV": {"clean": 4.22, "with_it": 2.64}, "d_band_centre_of_the_bonded_atoms_when_clean_eV": -1.98, "largest_move_of_a_slab_atom_Å": 0.16, "wavenumbers_cm-1": "31 50 56 119 173 182 239 267 282 290 300 339 411 413 492 538 641 739 796 977 984 1007 1020 1034 1079 1082 1102 1213 1225 1229 1346 1386 1391 1421 1426 1430 1433 1439 1448 1454 1462 1485 2922 2924 2929 3005 3008 3010 3040 3041 3043", "structure_Å": "Al1 0.00 0.00 1.62; C2 1.40 -0.89 4.00; H3 2.28 -0.50 3.46; H4 1.21 -1.92 3.66; H5 1.59 -0.88 5.09; N6 0.22 -0.03 3.69; C7 0.49 1.35 4.16; H8 0.70 1.34 5.25; H9 1.35 1.75 3.62; H10 -0.39 1.98 3.96; C11 -0.99 -0.58 4.35; H12 -1.85 0.05 4.11; H13 -1.18 -1.59 3.97; H14 -0.84 -0.62 5.44; H15 0.15 -1.83 1.63; H16 -1.76 -0.35 1.66; H17 -0.56 1.74 1.63; Ni(s) -0.16 -0.02 -1.29; Al(s) -0.55 2.07 -0.04; Al(s) -2.21 -0.43 -0.01; Al(s) 0.29 -2.12 -0.04; Al(s) 1.98 0.40 0.08"}, "run_times": ["a search for a fragment's poses with the learned potential PET-MAD (101 atoms): 1,270 s on 16 vCPUs (AMD EPYC).", "relaxations with a learned potential, and not DFT (101 atoms): 49 s on one shared H100.", "rev-vdW-DF2 relaxation of a slab, 2 runs (84 to 101 atoms): 53 to 202 s each on 16 vCPUs (AMD EPYC, Intel Xeon).", "rev-vdW-DF2 single point on a slab, with a search for lower electronic states, 3 runs (84 to 101 atoms): 37 to 256 s each on 16 vCPUs (AMD EPYC, Intel Xeon).", "r²SCAN+rVV10 single point on a slab, with a search for lower electronic states, 2 runs (84 to 101 atoms): 130 to 276 s each on 16 vCPUs (AMD EPYC, Intel Xeon).", "optB88-vdW single point on a slab, with a search for lower electronic states, 2 runs (84 to 101 atoms): 73 to 165 s each on 16 vCPUs (Intel Xeon).", "RPBE single point on a slab, with a search for lower electronic states, 2 runs (84 to 101 atoms): 44 to 47 s each on 16 vCPUs (AMD EPYC, Intel Xeon).", "rev-vdW-DF2 force constants of an adsorbate by finite differences in the DFT code, 3 runs (101 atoms): 385 to 952 s each on 16 vCPUs (AMD EPYC)."]}